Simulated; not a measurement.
{"material": "amorphous InGaZnO₄", "defect": "Pb in place of In", "method": "These results are calculated by density functional theory, in the hybrid HSE06 unless a key names another functional. The film is modelled by 6 periodic cells, with no surface, which were chosen from 8 for a low energy and a wide gap. First the learned potential PET-MAD-S 1.6 quenched them from the melt at about 60 K/ps, with springs to keep hot anions from pairing. r²SCAN then aged each by keeping whichever of over 100 local disturbances lowered it, and r²SCAN+rVV10 relaxed it to zero stress. Plain r²SCAN then relaxed its atoms once more. Each site is a random In atom of a cell. The film only relaxes about the defect, and isn't melted or annealed with it, so an impurity that was there during growth may be bonded otherwise. Our plane-wave PAW DFT code relaxed each charge at fixed volume and spin, first in r²SCAN (500 eV) from distorted starts and from the neighbouring charges' structures, and then in HSE06 (450 eV) from the best of those, at the k-point (¼, ¼, ¼), with Γ too for the band edges. Spin–orbit coupling and zero-point motion are left out. Charged cells have Kumagai and Oba's correction, and vertical levels that of Gake et al., both in our own code, with the film's dielectric constants from perturbation theory in r²SCAN, at Γ in one to three of its cells.", "known_error": "In our tests, mostly on vacancies, H and main-group guests in oxides and nitrides, a site's thermodynamic level in HSE06 moved by 0.05 eV in VASP at the same structures (root mean square), by 0.2 in a cell four times as large, and by 0.2 with 60% more starts, which moved a mean of six sites by 0.1. Most hardly moved, and a few by 1 eV or more. Those starts moved HSE06's vertical levels by 0.4 eV, and formation energies in both HSE06 and r²SCAN by 0.2, apart from two sites in Si₃N₄. Where we compared them, HSE06's gaps of such cells lay from about 1.5 eV under measured ones (SiO₂ and AlN) to about 1 over (Nb₂O₅), so whether a level near an edge is in a real film's gap isn't settled.", "check_against_measurements": "In HSE06, eleven vertical levels in amorphous oxides were 0.9 eV from measured absorption, photoemission and detrapping energies (root mean square), which misses our bar of 0.6, though an absorption also has the attraction that these leave out. The error in a change was 1.2 eV, against 2.1 for predicting none. HSE06's thermodynamic levels in two silicate glasses failed against redox potentials in melts: under 80% of pairs were in order, and changes were worse than predicting none. A melt compensates each charge and these cells don't, and the errors follow the defect's charge, by about 1 eV for each unit.", "definitions": "A level is the Fermi level at which two relaxed charges are equal in energy, whatever barrier lies between them. A vertical level keeps the atoms of its first charge, and has no attraction between electron and hole. Each method's edges are its own highest filled and lowest empty levels of the same cell with nothing added. They can be tail states, and they and the film's own traps can lie on the miscoordinated atoms that a fast quench leaves. U is the level at which a charge gains an electron less that at which it loses one. It is given only at sites where every carrier is on or beside the defect, and the spin on the Pb changes in both steps with no bond between anions made or broken, so its mean needn't be the difference of the mean levels. A carrier counts as spread if under about half of it lies in a sphere of 15 atoms' volume. So small a cell can't hold a shallow, hydrogen-like state. A state with no unpaired electron is spin-restricted. Each method has its own state of each charge, which is the lowest that it found, except that one with a spread carrier has to be 0.7 eV lower to count, and one with a carrier trapped elsewhere 0.5 eV. Charges that weren't tried can be lower, as the film itself can trap further carriers. A bond is any contact within 0.45 Å of the covalent radii's sum that no third atom bridges at over 80°. Formation energies have the Fermi level at the method's own valence edge, and exchange atoms with fcc Pb and tetragonal In. They leave out what the glass itself gained, where undoing the defect shows a gain. If the Pb held all the change, its formal valence would be the charge plus 3. An atom's spin or share is that in its Voronoi cell.", "charges_tried": ["+1", "0", "−1"], "site": "5 of 6", "place_angstrom": [0.23, 4.5, 3.02], "bonds_of_the_In_that_was_there_in_r2scan": "O at 2.08, O at 2.12, O at 2.15, O at 2.18, O at 2.21 Å", "the_host_cells_atoms_by_number_of_bonds_in_r2scan": {"Ga": {"4": 8, "5": 6, "6": 1}, "In": {"5": 9, "6": 6}, "O": {"3": 26, "4": 33, "5": 1}, "Zn": {"4": 9, "5": 6}}, "structure_before_relaxing_made_from_the_r2scan_host": {"lattice_angstrom": [[10.6, -0.059, 0.395], [-0.066, 11.175, 0.141], [0.393, 0.138, 10.858]], "positions_angstrom": {"Ga1": [1.38, 1.58, 4.5], "Ga2": [7.53, 7.0, 7.79], "Ga3": [9.62, 3.79, 11.62], "Ga4": [6.83, 8.03, 1.94], "Ga5": [9.24, 5.79, 5.77], "Ga6": [1.79, 3.6, 10.09], "Ga7": [7.7, 9.01, 9.91], "Ga8": [8.9, 9.95, 2.84], "Ga9": [10.63, 9.94, 10.48], "Ga10": [6.16, 10.02, 4.34], "Ga11": [10.18, 0.3, 7.82], "Ga12": [4.55, 5.73, 8.02], "Ga13": [0.6, 0.94, 1.08], "Ga14": [3.79, 7.86, 2.95], "Ga15": [2.96, 10.73, 3.1], "In16": [4.74, 8.88, 8.29], "In17": [4.04, 1.18, 6.01], "In18": [5.61, 6.95, 5.17], "In19": [6.97, 5.19, 2.85], "In20": [2.23, 6.42, 6.03], "In21": [8.05, 1.34, 9.71], "In22": [6.56, 4.03, 5.97], "In23": [4.73, 2.64, 8.94], "In24": [10.04, 5.07, 8.82], "In25": [2.7, 0.05, 8.93], "In26": [8.59, 1.82, 3.44], "In27": [10.65, 8.45, 7.77], "In28": [0.81, 7.82, 3.64], "In29": [9.82, 7.12, 0.9], "O30": [0.6, 2.84, 11.37], "O31": [8.21, 6.08, 9.19], "O32": [2.21, 4.14, 2.46], "O33": [0.51, 6.43, 2.05], "O34": [2.48, 11.25, 4.87], "O35": [0.88, 3.6, 8.49], "O36": [1.32, 8.24, 10.39], "O37": [10.33, 5.34, 10.89], "O38": [8.12, 6.76, 2.06], "O39": [5.58, 7.15, 3.04], "O40": [2.74, 2.77, 5.14], "O41": [0.54, 1.57, 6.31], "O42": [2.83, 6.67, 3.99], "O43": [5.39, 4.55, 9.18], "O44": [3.86, 10.44, 7.25], "O45": [8.47, 1.33, 7.61], "O46": [1.84, 1.09, 2.49], "O47": [6.68, 8.7, 5.5], "O48": [3.15, 2.37, 10.46], "O49": [8.86, 3.96, 2.55], "O50": [7.97, 11.05, 4.67], "O51": [1.2, -0.35, -0.07], "O52": [6.78, 8.56, 8.34], "O53": [3.13, 1.77, 7.86], "O54": [9.65, 8.81, 4.06], "O55": [5.58, 0.54, 4.77], "O56": [8.51, 3.34, 10.25], "O57": [6.19, 5.92, 7.02], "O58": [2.16, 9.14, 2.52], "O59": [5.65, 2.38, 6.96], "O60": [4.06, 10.01, 10.06], "O61": [4.07, 7.58, 6.56], "O62": [4.29, 9.35, 4.07], "O63": [10.51, 2.56, 4.36], "O64": [3.48, 7.29, 1.2], "O65": [7.12, 10.67, 10.28], "O66": [7.86, 2.65, 5.19], "O67": [10.95, 5.73, 5.14], "O68": [5.98, 4.92, 0.96], "O69": [9.68, 0.44, 2.34], "O70": [9.35, 9.18, 1.2], "O71": [4.34, 11.2, 1.99], "O72": [1.4, 8.38, 5.66], "O73": [4.21, 7.08, 9.25], "O74": [0.95, 6.62, 7.83], "O75": [9.0, 7.33, 6.73], "O76": [7.11, 1.85, 1.99], "O77": [5.32, 4.84, 4.45], "O78": [6.61, 8.07, 11.09], "O79": [1.01, 10.21, 8.31], "O80": [9.51, 10.02, 7.08], "O81": [9.87, 11.61, 9.85], "O82": [7.02, 9.69, 2.68], "O83": [9.47, 8.56, 9.65], "O84": [2.6, 5.19, 10.42], "O85": [4.55, 2.83, 2.53], "O86": [6.02, 1.85, 10.33], "O87": [9.13, 4.42, 7.02], "O88": [7.72, 5.6, 4.8], "O89": [3.25, 4.88, 7.04], "Zn90": [2.38, 8.95, 0.52], "Zn91": [7.26, 0.97, 6.08], "Zn92": [7.14, 4.77, 10.0], "Zn93": [3.66, 4.05, 3.83], "Zn94": [3.07, 9.4, 5.75], "Zn95": [8.57, 9.28, 5.63], "Zn96": [1.99, 3.18, 6.99], "Zn97": [5.28, 6.62, 10.97], "Zn98": [5.12, -0.26, 0.12], "Zn99": [5.55, 1.21, 2.92], "Zn100": [2.28, 5.76, 1.36], "Zn101": [5.82, 2.95, 1.01], "Zn102": [2.97, 2.49, 1.53], "Zn103": [9.54, 2.65, 6.36], "Zn104": [2.14, 6.77, 9.43], "Pb105": [0.23, 4.5, 3.02]}}, "gap_in_hse06_ev": 2.5, "gap_in_r2scan_ev": 1.34, "levels": [{"charges": "+1/0", "above_valence_edge_in_hse06_ev": 1.8, "below_conduction_edge_in_hse06_ev": 0.7, "above_valence_edge_in_r2scan_ev": 0.87}, {"charges": "0/−1", "above_valence_edge_in_hse06_ev": 1.57, "below_conduction_edge_in_hse06_ev": 0.94, "above_valence_edge_in_r2scan_ev": 0.85}, {"charges": "+1/−1", "above_valence_edge_in_hse06_ev": 1.68, "below_conduction_edge_in_hse06_ev": 0.82, "above_valence_edge_in_r2scan_ev": 0.86}], "vertical_levels": [{"from_charge": "+1", "to_charge": "0", "above_valence_edge_in_hse06_ev": 2.78, "below_conduction_edge_in_hse06_ev": -0.28, "notes_on_hse06": ["Here it lies within the conduction band."]}, {"from_charge": "0", "to_charge": "+1", "above_valence_edge_in_hse06_ev": 0.64, "below_conduction_edge_in_hse06_ev": 1.86}, {"from_charge": "0", "to_charge": "−1", "above_valence_edge_in_hse06_ev": 2.55, "below_conduction_edge_in_hse06_ev": -0.04, "notes_on_hse06": ["Here it lies within the conduction band."]}, {"from_charge": "−1", "to_charge": "0", "above_valence_edge_in_hse06_ev": 0.66, "below_conduction_edge_in_hse06_ev": 1.84}], "u_by_charge_in_hse06_ev": {"0": -0.23}, "states_in_hse06": [{"charge": "+1", "unpaired_electrons": 0, "lowest_of_the_charges_tried_at_fermi_levels": "below 1.68 eV", "formation_energy_in_r2scan_ev": 1.4, "correction_included_in_hse06_ev": 0.2, "bonds_of_the_added_Pb": "O at 2.07, O at 2.12, O at 2.14, O at 2.17, O at 2.17 Å", "unpaired_electrons_tried_in_either_method": [0], "starts": {"HSE06": 1, "r²SCAN": 13}, "largest_force_ev_per_angstrom": 0.019}, {"charge": "0", "unpaired_electrons": 1, "carriers": "on or beside the defect", "formation_energy_in_r2scan_ev": 2.27, "bonds_of_the_added_Pb": "O at 2.16, O at 2.26, O at 2.26, O at 2.31, O at 2.43 Å", "atoms_with_most_spin": [{"atom": "Pb105", "spin": 0.25}, {"atom": "O63", "spin": 0.14, "from_the_added_atom_angstrom": 2.3, "bonds": "Ga at 1.86, Zn at 2.18, Pb at 2.26, In at 2.27 Å"}, {"atom": "O33", "spin": 0.14, "from_the_added_atom_angstrom": 2.3, "bonds": "Zn at 2.00, In at 2.13, In at 2.13, Pb at 2.31 Å"}, {"atom": "O49", "spin": 0.14, "from_the_added_atom_angstrom": 2.4, "bonds": "Ga at 1.84, In at 2.20, In at 2.29, Pb at 2.43 Å"}], "unpaired_electrons_tried_in_either_method": [1], "starts": {"HSE06": 1, "r²SCAN": 12}, "largest_force_ev_per_angstrom": 0.017, "relaxed_positions_of_atoms_that_moved_over_0.15_angstrom": {"O49": [8.65, 3.85, 2.48], "O63": [10.46, 2.43, 4.41], "O76": [7.08, 1.66, 1.95]}}, {"charge": "−1", "unpaired_electrons": 0, "carriers": "on or beside the defect", "lowest_of_the_charges_tried_at_fermi_levels": "above 1.68 eV", "formation_energy_in_r2scan_ev": 3.12, "correction_included_in_hse06_ev": 0.05, "bonds_of_the_added_Pb": "O at 2.24, O at 2.39, O at 2.41, O at 2.46 Å", "unpaired_electrons_tried_in_either_method": [0, 2], "starts": {"HSE06": 1, "r²SCAN": 19}, "largest_force_ev_per_angstrom": 0.021, "relaxed_positions_of_atoms_that_moved_over_0.15_angstrom": {"In18": [5.36, 6.93, 5.13], "O31": [8.19, 6.03, 9.05], "O32": [2.38, 4.21, 2.48], "O33": [0.68, 6.69, 2.06], "O41": [0.62, 1.57, 6.46], "O42": [3.23, 6.67, 4.21], "O49": [8.44, 3.73, 2.38], "O61": [4.03, 7.6, 6.72], "O63": [10.43, 2.26, 4.45], "O67": [11.1, 5.94, 5.2], "O76": [7.07, 1.46, 1.9], "O87": [9.36, 4.4, 6.98], "O88": [7.88, 5.44, 4.79], "Zn101": [5.97, 2.87, 1.09]}}]}